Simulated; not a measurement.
{"formula": "CaTi2IrO8", "space_group": "Cmmm", "property": "magnetocrystalline anisotropy and orbital moments", "method": {"name": "r²SCAN with spin–orbit coupling, in the projected form, by second variation", "program": "dft", "known_error": "Our tests hardly cover such a crystal, and so don't give its error. r²SCAN has no unique form for spins that can tilt. On 60 random magnets with small cells, in the DFT code but with older PAW data and coarser k-meshes, the spin–orbit part in its multicollinear form, which we trust less, differed from the projected form's by a median of 21%, and had the other sign for 6. In the projected form, second variation came within 10% of self-consistent runs for 56 of the 58 of those that had both."}, "notes": ["With so heavy an element, second variation can be a third off a self-consistent result.", "With 4d and 5d ions we have set three insulators against measurements, whose sizes are uncertain by a factor of two or three. For SrRu₂O₆ and NaOsO₃ r²SCAN gave the measured easy axis, but a smaller size, by up to about five times, or fifteen with canting left out. For (NH₄)₂ReF₆, with rubidium standing in for its ammonium, it gave about twice the size that a powder's susceptibility suggests, and the other sign.", "The anisotropy is for 0 K, and includes the dipolar energy. We haven't tested the orbital moments against measurements.", "An element's sites are numbered as they come in the structure.", "The remaining notes are on the crystal's structure and ground state.", "The ground state's two gaps alone don't show whether spin–orbit coupling has inverted the bands.", "The magnetic orders were compared without spin–orbit coupling, which is strong on Ir, and can change which is lowest.", "r²SCAN can choose the wrong magnetic order, or give one to a crystal that really has none."], "caution": "The crystal's structure or ground state is in some doubt; see the notes after the results.", "structure": {"cell": {"a": 6.522, "b": 6.732, "c": 6.237}, "sites": [["Ca", "2a", 0, 0, 0], ["Ti", "4l", 0, 0.5, 0.2387], ["Ir", "2d", 0, 0, 0.5], ["O", "4i", 0, 0.3254, 0], ["O", "4j", 0, 0.2896, 0.5], ["O", "8o", 0.2107, 0, 0.2874]], "relaxed_in": "r²SCAN", "starting_structure": "a calculated one from the Alexandria database"}, "values": {"anisotropy_constant_MJ_per_m3": 7.69, "anisotropy_energy_meV_per_magnetic_atom": 6.6, "easy_axis": "c", "hard_axis": "a", "direction_is_clear_of_the_known_error": null, "orbital_moments_μB": {"spins along c": {"Ir": -0.035, "O2": 0.021, "O3": 0.004}, "spins along b": {"Ir": -0.017, "O2": -0.025, "O3": 0.016}}}, "ground_state": {"method": "r²SCAN", "program": "dft", "energy_above_hull_meV_per_atom": 105, "magnetic_order": "antiferromagnetic"}, "notes_on_the_results": {"notes": ["In the calculated order, spins are opposed in all of the Ir–Ir pairs at 4.69 Å and in all at 6.24 Å. The real crystal's pattern can be another.", "These values may be far off, even in sign, since it is an insulator whose Ir has a d orbital of the minority spin that is 60% full.", "Spin–orbit coupling is added to the collinear state by second variation. In r²SCAN the spin moments within atomic spheres are Ir ±0.91, O2 ±0.10, O3 ±0.15 μB. Without spin–orbit coupling, and on a rough k-mesh, the gap is about 0.2 eV.", "The easiest direction comes out as c. Spins along b cost 6.58 meV per magnetic atom more, and along a, the hardest, 22.99. The barrier between the first two is K = 7.69 MJ/m³, to within about 0.42 from the k-points and their smearing.", "In meV per magnetic atom, the energy along b less that along c is made of +6.57 from spin–orbit coupling in second variation and +0.01 from the dipolar fields between the atoms (without a sample's shape). Half the change in each element's spin–orbit energy is Ca −0.01, Ti +0.03, Ir +5.56, O +0.00. That splits what two elements cause together equally between them, and would add up to the first part if second order were exact.", "Orbital moments are means over a site's atoms, projected on orthogonalised (Löwdin) atomic orbitals, in second variation, and positive where parallel to the atom's spin.", "The dipolar part is summed over the spin density of the run without spin–orbit coupling. It leaves out each atom's field on itself, taking an atom to be all the points that lie nearest to it.", "In its projected form, r²SCAN sees the spin density only along the direction that is being tested, so a tilt of the spins away from that direction has no exchange field.", "The finest k-mesh has 512 points, with a smearing of 0.05 eV. The directions are compared by their free energies at that smearing. The PAW data and the cutoff, of 627 eV, are the defaults of the DFT code.", "The remaining notes are on the crystal's structure and ground state.", "Without a U, the gap in r²SCAN of a compound with moments on an open d shell can be several times too narrow."]}, "run_times": {"this_property": ["r²SCAN single point (24 atoms, 4×4×4 k-mesh, spin-polarised): 42 s on 4 vCPUs (Intel Xeon).", "NumPy and SciPy, dipolar sum over the spin density: 43 s on 4 vCPUs (Intel Xeon).", "r²SCAN single point with force-theorem magnetic anisotropy, continued from the converged state (24 atoms, 4×4×4 k-mesh, 8×8×8 k-mesh for the non-self-consistent bands, spin-polarised): 4.6 min on 4 vCPUs (Intel Xeon).", "Together these used 24 vCPU-minutes."]}}